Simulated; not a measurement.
{"formula": "MnGa", "space_group": "I4_1/amd", "property": "magnetocrystalline anisotropy and orbital moments", "method": {"name": "r²SCAN with spin–orbit coupling, in the projected form, by second variation, summed by tetrahedra", "program": "dft", "known_error": "On 20 ferromagnetic metals in our tests, given their measured structures and orders, it had the measured easy direction for 16 and the anisotropy constant within a factor of two for 10, but another order can reverse its sign. r²SCAN has no unique form for spins that can tilt. On 60 random magnets with small cells, in the DFT code but with smearing, older PAW data and coarser k-meshes, the spin–orbit part in its multicollinear form, which we trust less, differed from the projected form's by a median of 21%, and had the other sign for 6. In the projected form, second variation came within 10% of self-consistent runs for 56 of the 58 of those that had both."}, "notes": ["The anisotropy is for 0 K, and includes the dipolar energy. We haven't tested the orbital moments against measurements.", "The remaining notes are on the crystal's structure and ground state.", "r²SCAN can give a metal moments that are too large, or that the real one lacks, and can choose the wrong order.", "r²SCAN's large moments on Mn made several metals' volumes over 5% too large in our tests."], "caution": "The crystal's structure or ground state is in some doubt; see the notes after the results.", "values": {"anisotropy_constant_MJ_per_m3": -0.1, "anisotropy_energy_meV_per_magnetic_atom": -0.018, "easy_plane_at_right_angles_to": "c", "direction_is_clear_of_the_k_point_error": true, "field_that_turns_it_out_of_the_plane_T": 0.2, "spin_magnetisation_T": 1.28, "orbital_moments_μB": {"spins along c": {"Mn": 0.012, "Ga": -0.003}, "spins along a": {"Mn": 0.011, "Ga": -0.001}}}, "measured": ["Measured on MnGa (L1_0, P4/mmm): magnetic anisotropy constant 2.17 MJ/m³ (perpendicular anisotropy, highest reported value).", "Measured on MnGa (L1_0, P4/mmm): saturation magnetisation 0.78 T."], "structure": {"origin_choice": 2, "cell": {"a": 3.65, "c": 8.458}, "sites": [["Mn", "4a", 0, 0.75, 0.125], ["Ga", "4b", 0, 0.25, 0.375]], "relaxed_in": "r²SCAN", "starting_structure": "a calculated one from the Alexandria database"}, "ground_state": {"method": "r²SCAN", "program": "dft", "energy_above_hull_meV_per_atom": 27, "magnetic_order": "ferromagnetic"}, "notes_on_the_results": {"notes": ["Spin–orbit coupling is added to the collinear state by second variation. In r²SCAN the spin moments within atomic spheres are Mn 3.31, Ga −0.16 μB.", "The spins lie in the plane at right angles to c. Along c they cost 0.0181 meV per magnetic atom more, so K = −0.103 MJ/m³, to within about 0.014 from the k-points and how they are summed.", "In meV per magnetic atom, the energy along a less that along c is made of −0.051 from spin–orbit coupling in second variation with smearing, +0.000 from removing the smearing and +0.033 from the dipolar fields between the atoms (without a sample's shape). Half the change in each element's spin–orbit energy is Mn −0.019, Ga −0.032. That splits what two elements cause together equally between them, and would add up to the first part if second order were exact.", "Orbital moments are means over a site's atoms, projected on orthogonalised (Löwdin) atomic orbitals, in second variation, and positive where parallel to the atom's spin.", "As a magnet it has no easy axis, and so no magnetic hardness.", "The dipolar part is summed over the spin density of the run without spin–orbit coupling. It leaves out each atom's field on itself, taking an atom to be all the points that lie nearest to it. With touching spheres as the atoms, it would be +0.032 meV per magnetic atom, in place of +0.033.", "In its projected form, r²SCAN sees the spin density only along the direction that is being tested, so a tilt of the spins away from that direction has no exchange field.", "The finest k-mesh has 4,800 points. The directions' energies are summed on it by tetrahedra, which have no smearing but converge more slowly with the k-mesh. The density, the spin and orbital moments and the elements' shares have a Gaussian smearing of 0.1 eV. The PAW data and the cutoff, of 528 eV, are the defaults of the DFT code.", "The remaining notes are on the crystal's structure and ground state.", "The crystal lies 27 meV per atom above another structure of this formula, one from the Materials Project in space group P4/mmm."]}, "run_times": {"this_property": ["r²SCAN single point (4 atoms, 600 k-points, spin-polarised): 15 s on 4 vCPUs (Intel Xeon).", "NumPy and SciPy, dipolar sum over the spin density: 3 s on 4 vCPUs (Intel Xeon).", "r²SCAN single point with force-theorem magnetic anisotropy, continued from the converged state (4 atoms, 600 k-points, 4,800-point k-mesh for the non-self-consistent bands, spin-polarised): 1.8 min on 4 vCPUs (Intel Xeon).", "Together these used 8.5 vCPU-minutes."]}}